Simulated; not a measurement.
{"formula": "CaPd4In6", "space_group": "I-42m", "property": "plasma frequency and Fermi velocity", "method": {"name": "r²SCAN", "program": "The DFT code and BoltzTraP2 26.3.1", "known_error": "In our tests on 28 metals, its plasma frequencies missed the measured ones by 13% in the median and were mostly too high, most of all in the magnets Fe and FeSn, at 1.7 and 2.6 times the measured."}, "notes": ["BoltzTraP2 interpolated the bands from 196 irreducible k-points. The sums over the Fermi surface are at 300 K, without spin–orbit coupling. The plasma frequency is Drude's, unscreened. All electrons are taken to have one mean free path λ, which isn't calculated. Correlations that make electrons heavier are left out."], "values": {"plasma_frequency_eV": 3.63, "rms_fermi_velocity_1e5_m_per_s": 4.6, "resistivity_times_mean_free_path_1e-16_ohm_m2": 18.3, "lowest_plasma_frequency_eV": 3.51, "highest_plasma_frequency_eV": 3.69, "resistivity_times_mean_free_path_along_best_axis_1e-16_ohm_m2": 17.7, "resistivity_times_mean_free_path_along_worst_axis_1e-16_ohm_m2": 19.4}, "structure": {"cell": {"a": 6.987, "c": 9.972}, "sites": [["Ca", "2a", 0, 0, 0], ["Pd", "8i", 0.1766, 0.1766, 0.4253], ["In", "4c", 0, 0.5, 0], ["In", "8i", 0.1732, 0.1732, 0.706]], "relaxed_in": "r²SCAN", "starting_structure": "a calculated one from the Alexandria database"}, "ground_state": {"method": "r²SCAN", "program": "dft", "energy_above_hull_meV_per_atom": 45, "magnetic_order": "none"}, "notes_on_the_results": {"notes": ["The plasma frequency is 3.69 eV in the ab plane and 3.51 along c, with a root mean square of 3.63. On their own k-mesh, these sums have 0.53 states per eV and atom at the Fermi level.", "The resistivity times λ is 17.7 × 10⁻¹⁶ Ω m² in the ab plane and 19.4 along c, with a harmonic mean of 18.3."]}, "run_times": {"this_property": ["r²SCAN single point with band energies (11 atoms, 200 k-points, bands at 40 k-points): 34 s on 4 vCPUs (AMD EPYC).", "r²SCAN single point with band energies, 4 runs (11 atoms, 200 k-points): from 16 s (bands at 102 k-points) to 42 s (bands at 320 k-points) on 16 vCPUs (AMD EPYC), summing to 2.0 min.", "BoltzTraP2, band interpolation and Boltzmann transport, 3 runs (11 atoms): from 7 s (7 bands, 40 irreducible k-points) to 11 s (8 bands, 196 irreducible k-points) on 4 vCPUs (AMD EPYC), summing to 26 s.", "Together these used 36 vCPU-minutes."]}}